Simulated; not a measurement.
{"formula": "KEuGeS4", "space_group": "P2_1", "property": "the optical frequencies, with the atoms that move in each", "method": {"name": "lattice dynamics at Γ, starting from the crystal as relaxed in PBE", "program": "our DFT code", "run_in": "PBE", "as_run": ["Our DFT code calculated the vibrations at Γ by perturbation theory in PBE, for the relaxed crystal, in its magnetic order."], "in_general": "The harmonic frequencies at the zone centre of the primitive cell are calculated in the ground state's own method and magnetic order, for a metal or an insulator. They leave out the longitudinal shift, anharmonicity and the rest of the zone, so they can't show that a crystal is stable. Against 15 or more crystals' measurements, r²SCAN's and HSE06's highest frequency was typically 2 or 3% off, more if soft. Our DFT code gives the force constants, or VASP the forces on displaced atoms, from which our own scripts take them. The scripts impose the crystal's symmetry and the acoustic sum rule, and find the modes.", "caveats": ["The ground state's runs didn't search the filling of the open d or f shell, so a state of lower energy, perhaps with a gap, may have been missed."]}, "notes": ["Our DFT code calculated the vibrations at Γ by perturbation theory in PBE, for the relaxed crystal, in its magnetic order."], "values": {"lowest_optical_vibration_at_Γ_in_cm⁻¹": 54, "highest_vibration_at_Γ_without_the_longitudinal_shift_in_cm⁻¹": 388}, "structure": {"cell": {"a": 6.741, "b": 6.735, "c": 8.822, "beta": 107.13}, "sites": [["K", "2a", 0.2314, 0, 0.4346], ["Eu", "2a", 0.2696, 0.9709, 0.9444], ["Ge", "2a", 0.2734, 0.5165, 0.1778], ["S", "2a", 0.0707, 0.5784, 0.9321], ["S", "2a", 0.0751, 0.521, 0.337], ["S", "2a", 0.48, 0.251, 0.775], ["S", "2a", 0.4712, 0.2439, 0.2046]], "relaxed_in": "PBE", "starting_structure": "a measured one from the Crystallography Open Database"}, "notes_on_the_results": {"notes": ["Optical vibrations at Γ in cm⁻¹, each with the element that has the largest share of its kinetic energy: 54 (85% K), 57 (88% K), 61 (41% Eu), 66 (45% K), 68 (48% Eu), 70 (36% Eu), 71 (57% Eu), 81 (52% S), 89 (35% S), 91 (42% K), 100 (59% K), 100 (67% K), 104 (62% S), 108 (29% Ge), 108 (67% S), 115 (48% S), 121 (44% Eu), 124 (96% S), 130 (59% S), 145 (91% S), 155 (96% S), 167 (84% S), 173 (89% S), 178 (89% S), 184 (90% S), 203 (92% S), 205 (83% S), 205 (86% S), 208 (81% S), 216 (91% S), 221 (94% S), 346 (91% S), 348 (87% S), 353 (80% S), 353 (76% S), 367 (67% S), 369 (68% S), 385 (67% S), 388 (67% S).", "Each element's frequency in cm⁻¹, if one of its atoms moved in every primitive cell, all in step, with the other atoms held, as a root mean square over sites and directions: K 78, Eu 95, Ge 231 and S 228. The root mean square of all the frequencies at Γ, with the three acoustic ones as zero, is 199 cm⁻¹."]}, "run_times": {"this_calculation": ["Our DFT code, PBE DFPT Γ-point phonons with their ground state (14 atoms, 240 k-points, spin-polarised): 86 min on 16 vCPUs (AMD EPYC)."]}}